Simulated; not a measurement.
{"property": "binding energies and charge levels of a defect pair", "host": "β-Si₃N₄", "formula": "Si3N4", "space_group": "P6_3/m", "defect": "Al on a site of Si next to C on a site of Si", "symbol": "Al_Si–C_Si", "method": "The defects' values and the gaps are calculated by DFT, and not measured. The main ones are the hybrid HSE06's, with PBE0's and r²SCAN's beside them where those were obtained. The program is the DFT code, a plane-wave PAW code, at 420 eV, with one mean-value k-point in each supercell. In every functional the cell is held at r²SCAN's lattice, and the host's sites and the distances between them are r²SCAN's. At each charge r²SCAN relaxed many starts in the small cell (sites, bonds made or broken, spins and random moves), and the best of those in the main cell. HSE06 then relaxed the best few at the charges that might be stable, with further starts where a carrier might settle on one atom. PBE0, whose gap is wider, relaxed HSE06's lowest states again. Charged cells have Kumagai and Oba's correction (Phys. Rev. B 89, 195205), by our own code, with the static permittivity. Band edges are the perfect crystal's in the same functional, a hybrid's from a coarse mesh plus r²SCAN's change to a fine one, and they aren't shifted to the measured gap. As a check of the size, r²SCAN's lowest structures were relaxed again in the large cell. There is no spin–orbit coupling, dispersion term or vibrational energy. Each run's spin is collinear and fixed. Open shells with no net spin were tried only on dangling bonds in a covalent crystal, or where some moments had turned over by themselves. Holes on separate anions were mostly tried only with parallel spins, so their net spin is undecided.", "known_error": "Against 60 measured levels of pairs, most of them in Si and none a deep one in an oxide, this method's HSE06 missed by 0.09 eV on average and by at most 0.42, so close levels or spins may be in the wrong order, and 14 of the 60 came out metastable or at or beyond a band's edge. Against 18 measured binding energies HSE06 missed by 0.21 eV on average and by at most 0.74, nearly always binding too strongly. Other functionals' values weren't checked against measurements. Levels in wide-gap oxides and nitrides are probably less sure, since they move with the share of exact exchange. The large cell moved about 95% of r²SCAN's levels and bindings by 0.09 eV or less, though it tends to move a layered host's further. Searching 61 defects again, with three times the random moves, found a lower state in HSE06 for 5 of them, by 0.2 to 0.5 eV, and at 7 of 183 stable charges.", "definitions": "The two parts are nearest neighbours of their kinds of site, and an interstitial lies beside its partner or on an atom beside it. A binding energy is the separate parts' energy less the pair's, so it's positive where they attract. At a fixed charge the parts share it in the cheapest way that their counted states allow, which may leave a hole (h⁺) or an electron (e⁻) to the crystal. At a given Fermi level each has its own stable charge, and electrons come and go at that level. A neutral defect is the lowest of its neutral state and its charged ones with their carriers given to the crystal, at the band's edge or self-trapped. Each charge has the lowest sites, shape and spin that were found for it, so a level may join states on unlike sites. Levels are thermodynamic. Stable charges, structures and unlabelled values are HSE06's. A level at or just beyond an edge is of a localised state, and may lie inside the real gap, above all where HSE06's is too narrow. Another functional's values are for the same charges, from its own valence band, and may lie outside its own gap. They're left out where no such state was obtained in it, or its lowest isn't counted. A state isn't counted if a carrier has over 30% of its weight spread on the far half of the atoms, so shallow, hydrogen-like levels are missing, and such a donor or acceptor shows as charged across the gap. Nor is one in which the host breaks down at an extreme charge, by joining its anions with more holes than the parts bring or by further atoms leaving their sites, though most that have a milder charge's shape do count, as do most pairs with v_O at +2. Such states weren't searched in full. A state's energy is its cell's less the perfect cell's, with its electrons exchanged at the valence band's top and no reservoir for its atoms. Its nearest atoms are in Å from its middle. An atom's moment is the spin in its share of the cell, which can be a neighbour's dangling bond's. A small v is a vacancy.", "notes_with_values_in_HSE06_unless_they_name_another_method": ["Some of these results are doubtful; see the notes after them."], "band_gap_eV": {"HSE06": 5.78, "PBE0": 6.54, "r2SCAN": 4.99}, "binding_energies": {"at_fixed_charge": [{"reaction": "Al_Si(0) + C_Si(+1) → Al_Si–C_Si(+1)", "doubt": "Undecided, since in HSE06 it would move by +1.0 eV with the rearranged states that aren't counted.", "binding_eV": {"HSE06": 0.63, "PBE0": 0.62, "r2SCAN": 0.57, "r2SCAN_in_the_large_cell": 0.58}}, {"reaction": "Al_Si(0) + C_Si(0) → Al_Si–C_Si(0)", "binding_eV": {"HSE06": 0.93, "PBE0": 0.94, "r2SCAN": 0.87, "r2SCAN_in_the_large_cell": 0.89}}, {"reaction": "Al_Si(-1) + C_Si(0) → Al_Si–C_Si(-1)", "binding_eV": {"HSE06": 0.17, "PBE0": 0.17, "r2SCAN": 0.17, "r2SCAN_in_the_large_cell": 0.18}}, {"reaction": "Al_Si(-1) + C_Si(-1) → Al_Si–C_Si(-2)", "binding_eV": {"HSE06": -0.12, "PBE0": -0.12, "r2SCAN": -0.14, "r2SCAN_in_the_large_cell": -0.12}}, {"reaction": "Al_Si(-1) + C_Si(-2) → Al_Si–C_Si(-3)", "binding_eV": {"HSE06": -0.6, "PBE0": -0.6, "r2SCAN": -0.61, "r2SCAN_in_the_large_cell": -0.59}}], "by_fermi_level_in_HSE06": [{"fermi_level": "the valence band's top", "reaction": "Al_Si(0) + C_Si(+1) → Al_Si–C_Si(+1)", "doubt": "Undecided, since in HSE06 it would move by +0.8 eV with the rearranged states that aren't counted.", "binding_eV": {"HSE06": 0.63}}, {"fermi_level": "mid-gap", "reaction": "Al_Si(-1) + C_Si(0) → Al_Si–C_Si(-1)", "binding_eV": {"HSE06": 0.17}}, {"fermi_level": "the conduction band's bottom", "reaction": "Al_Si(-1) + C_Si(-4) → Al_Si–C_Si(-3) + 2 e⁻", "binding_eV": {"HSE06": -1.35}}], "between_neutral_defects_in_HSE06": {"binding_eV": {"HSE06": 0.93}, "with_their_carriers_in_the_crystal": []}, "further_apart_in_r2SCAN": {"charge": -1, "about": "Some pairings beyond nearest neighbours, on the nearest pair's kinds of site, each relaxed once at its spin, with no search. A negative energy means that it's bound more strongly.", "pairings": [{"sites_apart_Å": 3.89, "energy_above_the_nearest_pair_eV": {"r2SCAN": 0.24}}]}}, "stable_charges_in_HSE06": [1, 0, -1, -2, -3], "charge_transition_levels": [{"transition": "(+1/0)", "above_valence_band_eV": {"HSE06": 0.14, "PBE0": 0.51, "r2SCAN": -0.31, "r2SCAN_in_the_large_cell": -0.32}, "below_conduction_band_in_HSE06_eV": 5.64}, {"transition": "(0/-1)", "above_valence_band_eV": {"HSE06": 1.35, "PBE0": 1.74, "r2SCAN": 0.88, "r2SCAN_in_the_large_cell": 0.88}, "below_conduction_band_in_HSE06_eV": 4.42}, {"transition": "(-1/-2)", "above_valence_band_eV": {"HSE06": 4.6, "PBE0": 4.99, "r2SCAN": 3.86, "r2SCAN_in_the_large_cell": 3.86}, "below_conduction_band_in_HSE06_eV": 1.17}, {"transition": "(-2/-3)", "above_valence_band_eV": {"HSE06": 4.68, "PBE0": 5.07, "r2SCAN": 4.11, "r2SCAN_in_the_large_cell": 4.12}, "below_conduction_band_in_HSE06_eV": 1.1}], "parts_alone": {"Al_Si": {"stable_charges_in_HSE06": [0, -1], "charge_transition_levels": [{"transition": "(0/-1)", "above_valence_band_eV": {"HSE06": 0.59, "PBE0": 0.97, "r2SCAN": 0.18, "r2SCAN_in_the_large_cell": 0.17}, "below_conduction_band_in_HSE06_eV": 5.18}]}, "C_Si": {"stable_charges_in_HSE06": [1, 0, -2, -4], "charge_transition_levels": [{"transition": "(+1/0)", "above_valence_band_eV": {"HSE06": 0.44, "PBE0": 0.82, "r2SCAN": -0.01, "r2SCAN_in_the_large_cell": -0.01}, "below_conduction_band_in_HSE06_eV": 5.33}, {"transition": "(0/-2)", "above_valence_band_eV": {"HSE06": 4.26, "PBE0": 4.64, "r2SCAN": 3.59, "r2SCAN_in_the_large_cell": 3.6}, "below_conduction_band_in_HSE06_eV": 1.52}, {"transition": "(-2/-4)", "above_valence_band_eV": {"HSE06": 5.4, "PBE0": 5.79, "r2SCAN": 4.72, "r2SCAN_in_the_large_cell": 4.73}, "below_conduction_band_in_HSE06_eV": 0.38}], "levels_of_metastable_charges_between": [{"transition": "(0/-1)", "above_valence_band_eV": {"HSE06": 4.32, "PBE0": 4.7, "r2SCAN": 3.55, "r2SCAN_in_the_large_cell": 3.55}, "below_conduction_band_in_HSE06_eV": 1.46}, {"transition": "(-1/-2)", "above_valence_band_eV": {"HSE06": 4.2, "PBE0": 4.59, "r2SCAN": 3.63, "r2SCAN_in_the_large_cell": 3.65}, "below_conduction_band_in_HSE06_eV": 1.58}, {"transition": "(-2/-3)", "above_valence_band_eV": {"HSE06": 5.41, "PBE0": 5.8, "r2SCAN": 4.66, "r2SCAN_in_the_large_cell": 4.7}, "below_conduction_band_in_HSE06_eV": 0.36}, {"transition": "(-3/-4)", "above_valence_band_eV": {"HSE06": 5.39, "PBE0": 5.77, "r2SCAN": 4.77, "r2SCAN_in_the_large_cell": 4.75}, "below_conduction_band_in_HSE06_eV": 0.39}]}}, "states": [{"method": "HSE06", "charge": 2, "stable_for_fermi_levels_eV": null, "net_spin_μB": 1, "structure": "One Al lies on a 4-fold site of Si, with 4 N at 1.79 to 1.90 Å. One C lies 0.66 Å from a 4-fold site of Si, with 3 N at 1.36 to 1.41 Å. Those two atoms are 2.82 Å apart. Its largest moments, in μB, are 1.42 on N and -0.65 on N. With opposed moments it may be a broken-symmetry stand-in, in which case the true spin state and the gaps to other spins may differ.", "energy_eV": {"HSE06": 490.963}, "of_which_Kumagai_Oba_correction_eV": 0.595}, {"method": "HSE06", "charge": 1, "stable_for_fermi_levels_eV": [0.0, 0.14], "net_spin_μB": 2, "structure": "One Al lies on a 4-fold site of Si, with 4 N at 1.80 to 1.92 Å. One C lies 0.73 Å from a 4-fold site of Si, with 3 N at 1.35 to 1.40 Å. Those two atoms are 2.91 Å apart. Its largest moments, in μB, are 1.21 on N and 0.42 on N.", "energy_eV": {"HSE06": 490.307}, "of_which_Kumagai_Oba_correction_eV": 0.121, "nearest_atoms": ["Al 0.01 -0.34 1.41", "C -0.01 0.34 -1.41", "N 0.68 0.33 -0.25", "N -1.39 0.38 -1.39", "N 0.66 0.31 -2.65", "N -1.65 0.34 1.54", "N 0.86 0.10 2.99", "N -0.20 -2.20 1.33", "N -0.23 -2.44 -1.12"], "next_state_found": {"method": "HSE06", "higher_by_eV": {"HSE06": 0.31}, "net_spin_μB": 2, "structure": "One Al lies on a 4-fold site of Si, with 4 N at 1.79 to 1.89 Å. One C lies 0.64 Å from a 4-fold site of Si, with 3 N at 1.36 to 1.42 Å. Those two atoms are 2.82 Å apart. Its largest moments, in μB, are 0.78 on N and 0.66 on N."}}, {"method": "HSE06", "charge": 0, "stable_for_fermi_levels_eV": [0.14, 1.35], "net_spin_μB": 1, "structure": "One Al lies on a 4-fold site of Si, with 4 N at 1.81 to 1.93 Å. One C lies 0.72 Å from a 4-fold site of Si, with 3 N at 1.35 to 1.41 Å. Those two atoms are 2.91 Å apart. Its largest moments, in μB, are 0.74 on N and 0.12 on N.", "energy_eV": {"HSE06": 490.446}, "of_which_Kumagai_Oba_correction_eV": 0, "nearest_atoms": ["Al 0.01 -0.35 1.41", "C -0.01 0.35 -1.41", "N 0.68 0.37 -0.25", "N -1.39 0.44 -1.39", "N 0.66 0.34 -2.65", "N -1.64 0.37 1.54", "N -0.20 -2.18 1.37", "N 0.86 0.12 2.99", "N -0.22 -2.22 -1.34"], "next_state_found": {"method": "HSE06", "higher_by_eV": {"HSE06": 0.5}, "net_spin_μB": 1, "structure": "One Al lies on a 4-fold site of Si, with 4 N at 1.81 to 1.95 Å. One C lies on a 4-fold site of Si, with 4 N at 1.50 to 1.54 Å. Those two atoms are 3.04 Å apart. Its largest moments, in μB, are 0.74 on N."}}, {"method": "HSE06", "charge": -1, "stable_for_fermi_levels_eV": [1.35, 4.6], "net_spin_μB": 0, "structure": "One Al lies on a 4-fold site of Si, with 4 N at 1.83 to 1.86 Å. One C lies on a 4-fold site of Si, with 4 N at 1.45 to 1.56 Å. Those two atoms are 2.88 Å apart.", "energy_eV": {"HSE06": 491.799}, "of_which_Kumagai_Oba_correction_eV": 0.279, "nearest_atoms": ["Al -1.42 0.21 0.00", "C 1.42 -0.21 0.00", "N 0.12 -0.83 0.00", "N 2.20 -0.58 1.28", "N 2.20 -0.58 -1.28", "N 1.24 1.35 0.00", "N -1.55 1.17 -1.55", "N -1.55 1.17 1.55", "N -2.93 -0.89 0.00"], "next_state_found": {"method": "HSE06", "higher_by_eV": {"HSE06": 0.03}, "net_spin_μB": 0, "structure": "One Al lies on a 4-fold site of Si, with 4 N at 1.82 to 1.87 Å. One C lies on a 4-fold site of Si, with 4 N at 1.46 to 1.55 Å. Those two atoms are 3.00 Å apart."}}, {"method": "HSE06", "charge": -2, "stable_for_fermi_levels_eV": [4.6, 4.68], "net_spin_μB": 1, "structure": "One Al lies on a 4-fold site of Si, with 4 N at 1.82 to 1.88 Å. One C lies 0.56 Å from a 4-fold site of Si, with 3 N at 1.42 to 1.46 Å. Those two atoms are 3.03 Å apart. Its largest moments, in μB, are 0.62 on C.", "energy_eV": {"HSE06": 496.403}, "of_which_Kumagai_Oba_correction_eV": 0.968, "nearest_atoms": ["Al -0.03 -1.19 0.94", "C 0.03 1.19 -0.94", "N 0.01 -0.21 -0.67", "N 1.24 1.90 -0.61", "N -0.92 1.74 -1.90", "N -0.03 -0.33 2.55", "N 1.38 -2.41 0.95", "N -1.49 -2.36 0.97"], "next_state_found": {"method": "HSE06", "higher_by_eV": {"HSE06": 0.1}, "net_spin_μB": 1, "structure": "One Al lies on a 4-fold site of Si, with 4 N at 1.83 to 1.88 Å. One C lies 0.53 Å from a 4-fold site of Si, with 3 N at 1.42 to 1.46 Å. Those two atoms are 3.04 Å apart. Its largest moments, in μB, are 0.63 on C."}}, {"method": "HSE06", "charge": -3, "stable_for_fermi_levels_eV": [4.68, 5.78], "net_spin_μB": 0, "structure": "One Al lies on a 4-fold site of Si, with 4 N at 1.83 to 1.89 Å. One C lies 0.96 Å from a 4-fold site of Si, with 3 N at 1.46 to 1.52 Å and 1 Si at 1.90 Å. Those two atoms are 3.16 Å apart.", "energy_eV": {"HSE06": 501.081}, "of_which_Kumagai_Oba_correction_eV": 2.029, "nearest_atoms": ["Al -0.11 -1.12 1.11", "C 0.11 1.12 -1.11", "N -0.10 -0.19 -0.49", "N 1.20 1.92 -0.43", "N -1.07 1.88 -1.67", "N -0.09 -0.30 2.74", "N -1.55 -2.33 1.16", "N 1.31 -2.37 1.14", "Si -0.16 1.27 -2.98"], "next_state_found": {"method": "HSE06", "higher_by_eV": {"HSE06": 0.16}, "net_spin_μB": 0, "structure": "One Al lies on a 4-fold site of Si, with 4 N at 1.82 to 1.87 Å. One C lies 0.93 Å from a 4-fold site of Si, with 3 N at 1.45 to 1.53 Å and 1 Si at 1.94 Å. Those two atoms are 2.98 Å apart."}}, {"method": "HSE06", "charge": -4, "stable_for_fermi_levels_eV": null, "net_spin_μB": 1, "structure": "One Al lies on a 4-fold site of Si, with 4 N at 1.82 to 1.88 Å. One C lies 0.97 Å from a 4-fold site of Si, with 2 N at 1.41 to 1.45 Å and 1 Si at 1.91 Å. Those two atoms are 2.96 Å apart. Of the host's other atoms, these have drawn together: N–Si from 3.11 to 1.90 Å. Its largest moments, in μB, are 0.66 on C.", "energy_eV": {"HSE06": 506.938}, "of_which_Kumagai_Oba_correction_eV": 3.467}, {"method": "HSE06", "charge": -5, "stable_for_fermi_levels_eV": null, "net_spin_μB": 0, "structure": "One Al lies on a 4-fold site of Si, with 4 N at 1.83 to 1.85 Å and 1 C at 2.35 Å. One C lies between the sites, with 2 N at 1.49 to 1.54 Å, 2 Si at 1.89 Å and 1 Al at 2.35 Å. A 4-fold site of Si is empty, 2.99 Å from the Al and 1.30 Å from the C. Those two atoms are 2.35 Å apart. Of the host's other atoms, these have drawn together: Si–N from 3.11 to 1.98 Å. Of the host's other atoms, these have drawn apart: N–Si from 1.74 to 2.70 Å.", "energy_eV": {"HSE06": 512.931}, "of_which_Kumagai_Oba_correction_eV": 5.2}, {"method": "HSE06", "charge": -6, "stable_for_fermi_levels_eV": null, "net_spin_μB": 1, "structure": "One Al lies on a 4-fold site of Si, with 4 N at 1.83 to 1.85 Å and 1 C at 2.03 Å. One C lies between the sites, with 1 N at 1.40 Å, 2 Si at 1.83 to 1.89 Å and 1 Al at 2.03 Å. A 4-fold site of Si is empty, 3.11 Å from the Al and 1.52 Å from the C. Those two atoms are 2.03 Å apart. Of the host's other atoms, these have drawn apart: Si–N from 1.74 to 2.84 Å. Its largest moments, in μB, are 0.53 on C and 0.14 on N.", "energy_eV": {"HSE06": 519.842}, "of_which_Kumagai_Oba_correction_eV": 7.347}, {"method": "HSE06", "charge": -7, "stable_for_fermi_levels_eV": null, "net_spin_μB": 0, "structure": "One N lies between the sites, with 1 C at 1.59 Å and 3 Si at 1.77 to 1.89 Å. One C lies 0.35 Å from a 3-fold site of N, with 1 N at 1.59 Å and 3 Si at 1.78 to 1.82 Å. One Al lies on a 4-fold site of Si, with 4 N at 1.80 to 1.92 Å. A 4-fold site of Si is empty, 3.43 Å from the N, 3.82 Å from the C and 2.81 Å from the Al. Of the host's other atoms, these have drawn together: Si–Si from 3.00 to 2.46 Å and Si–N from 3.11 to 1.77 Å. Of the host's other atoms, these have drawn apart: Si–N from 1.73 to 2.43 Å.", "energy_eV": {"HSE06": 525.766}, "of_which_Kumagai_Oba_correction_eV": 10.111}], "search": {"charges_tried": [-7, -6, -5, -4, -3, -2, -1, 0, 1, 2, 3], "r2SCAN_relaxations_in_the_small_cell": 713, "r2SCAN_relaxations_in_the_main_cell": 84, "HSE06_relaxations": 39}, "host_crystal": {"lattice": "relaxed in r²SCAN", "primitive_cell_Å": ["0.0000 0.0000 -2.9056", "3.8027 -6.5865 0.0000", "-7.6055 0.0000 0.0000"], "atoms_Å": ["Si -4.0126 -3.9121 -2.1792", "Si 0.2099 -2.6744 -0.7264", "Si 1.3817 -5.4311 -0.7264", "Si -5.1844 -1.1554 -2.1792", "Si -2.2112 -1.5190 -2.1792", "Si -1.5916 -5.0676 -0.7264", "N -3.8027 -2.1955 -2.1792", "N 0.0000 -4.3910 -0.7264", "N -2.4278 -4.6168 -2.1792", "N -1.3750 -1.9697 -0.7264", "N -4.8211 -4.4109 -0.7264", "N 1.0184 -2.1756 -2.1792", "N 1.4094 -6.3806 -2.1792", "N -5.2121 -0.2059 -0.7264"], "static_permittivity_in_r2SCAN_xx_yy_zz": [7.7, 7.7, 7.7], "supercells": {"small": {"atoms": 84, "nearest_image_Å": 9.6}, "main": {"atoms": 168, "nearest_image_Å": 13.2, "matrix": [[0, 2, 1], [0, 1, -1], [-4, -1, 0]], "k_point": [0.105, -0.188, -0.292]}, "large": {"atoms": 336, "nearest_image_Å": 16.3}}}, "notes_on_the_results": {"notes_with_values_in_HSE06_unless_they_name_another_method": ["Al_Si–C_Si(+1) has a state in which atoms of the host have joined or left their sites, which isn't counted, whether the host or a guest holds the further holes. It would lie under the less positive charges for a Fermi level below 1.13 eV. The state that is given lies 1.00 eV above it.", "C_Si(-4) is metastable: in r²SCAN the same atoms are 0.20 eV lower as another defect, which isn't counted and wasn't itself searched. There: One N lies between the sites, with 1 C at 1.28 Å, 2 Si at 1.79 to 2.11 Å and 1 N at 2.21 Å. One C lies 0.39 Å from a 3-fold site of N, with 1 N at 1.28 Å and 2 Si at 1.79 to 1.83 Å. A 4-fold site of Si is empty, 2.39 Å from the N and 1.98 Å from the C. Those two atoms are 1.28 Å apart.", "C_Si(-4) has more electrons than such parts usually hold, near the conduction band, so some may be the host's own.", "C_Si(-4) has a charge correction of 3.4 eV, so its energy is less sure.", "C_Si(+2) has a state in which atoms of the host have joined or left their sites, which isn't counted, whether the host or a guest holds the further holes. It would lie under the less positive charges for a Fermi level below 0.19 eV."]}, "run_times": ["search of many r²SCAN relaxations, four at a time, in the small cell, 14 runs (84 atoms): 623 to 1,566 s each on 16 vCPUs (AMD EPYC, Intel Xeon).", "r²SCAN relaxation, in the main cell, 86 runs: 40 to 200 s each on 8 vCPUs (AMD EPYC, Intel Xeon).", "HSE06 band edges, in the primitive cell (14 atoms): 13 s on 32 vCPUs (AMD EPYC).", "r²SCAN band edges, in the primitive cell, 2 runs (14 atoms): 4 to 16 s each on 32 vCPUs (AMD EPYC).", "HSE06 relaxation, in the main cell, 40 runs: 5 to 17 s each on one H100.", "r²SCAN relaxation, in the large cell: 35 s on 32 vCPUs (AMD EPYC).", "r²SCAN relaxation, in the large cell, 6 runs: 5 to 8 s each on one H100.", "PBE0 relaxation, in the main cell, 7 runs: 5 to 8 s each on one H100.", "PBE0 band edges, in the primitive cell (14 atoms): 11 s on 32 vCPUs (AMD EPYC)."]}